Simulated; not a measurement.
{"reaction": "BMe2(OSiMe3) → BMe2 + OSiMe3", "what": "Loss of OSiMe3 from dimethyl(trimethylsiloxy)borane as a radical, in the gas", "ligands": {"Me": "methyl", "OSiMe3": "trimethylsiloxo"}, "about": "Each species is calculated as one uncharged molecule in vacuum, in its lowest form found, whatever its form in a real solid, liquid or vapour. Molecules are chosen to fill series, and some have never been made.", "series": ["Loss of OSiMe3 from MMe2(OSiMe3) as a radical, in the gas", "Loss of X from BMe2X as a radical, in the gas", "Loss of OSiMe3 from B(OSiMe3)Z2 as a radical, in the gas"], "method": {"program": "The DFT code, in Gaussian basis sets, with all electrons and scalar relativity (X2C).", "structures": "Shapes, conformers and spins were searched with the learned potential OrbMol-v2. The lowest few of each spin were then relaxed in PBE0-D3(BJ), which also gave the harmonic vibrations. That used x2c-TZVPPall on C and H, and the energies' basis on other atoms.", "energies": "Single points on those structures, each with a search for lower electronic states, in x2c-TZVPPall (quadruple zeta from K on) with added diffuse functions, and with no counterpoise correction. Open shells are unrestricted, and so is a singlet where that lowers it. Each species has the spin that is lowest in ωB97M-V, which is the main method. ωB97M(2) is a double hybrid.", "CCSD(T)": "On restricted Hartree–Fock orbitals, in x2c-TZVPPall, plus MP2's change on going to x2c-QZVPPall with added diffuse functions. Hf to Hg instead have cc-pwCVTZ-PP and cc-pwCVQZ-PP, with core potentials. The valence is correlated, with any shells just under it, and the rest is frozen. It isn't extrapolated to a complete basis.", "thermal_terms": "An ideal gas at 1 bar, of rigid rotors with PBE0-D3(BJ)'s unscaled harmonic vibrations. The entropy of modes under about 100 cm⁻¹ is damped by Grimme's formula. Only one conformer counts, so entropies and free energies of floppy molecules are rough. All the methods share these terms, and the spin–orbit shift.", "charges_and_bond_orders": "Intrinsic charges and spin populations come from the DFT code's own form of intrinsic atomic orbitals, and bond orders are Wiberg–Mayer indices in similar orbitals.", "spin_orbit_coupling": "Only degenerate radicals' first-order lowering is counted, from their PBE0 orbitals, or for a free atom from the DFT code's built-in PBE atom."}, "check_against_measurements": "This reaction counts as unchecked, as the check had too few cases like it. On 36 measured main-group bond enthalpies (nearly all to H, halogens or alkyls, and none of them to Ga or In), ωB97M-V is off by a mean of 10 kJ/mol (3.1%), and passes the marks that were set beforehand.", "check_of_the_search": "Of 139 random reactions that were searched again, with 2.5 times the effort and other random starts, 0 of 263 species and 2 of 32 saddles came out over 4 kJ/mol lower. The largest fall in a barrier was 41 kJ/mol (13%). The reaction enthalpies moved by a mean of 0.1 kJ/mol (0.04%). That leaves out 1 whose repeat hadn't ended.", "products_less_reactants": {"enthalpy_at_298_K_kJ_per_mol": {"ωB97M-V": 627.5, "PBE0-D3(BJ)": 601.8, "r²SCAN-D4": 588.1, "ωB97M(2)": 628.9, "CCSD(T)": 629.6}, "agreement": "The 5 values agree on its sign. They span 41 kJ/mol, or 7% of ωB97M-V's.", "its_parts_kJ_per_mol": {"ωB97M-V electronic energy": 643.6, "spin–orbit shift": -0.7, "PBE0-D3(BJ) zero-point energy": -18.3, "heating to 298 K": 3.0}, "PBE0-D3(BJ)_entropy_at_298_K_J_per_mol_K": 186, "ωB97M-V_Gibbs_energy_at_1_bar_kJ_per_mol": {"298 K": 572, "500 K": 532, "700 K": 492}, "D3(BJ)_dispersion's_part_of_PBE0's_value_kJ_per_mol": 12.3}, "the_broken_bond_in_PBE0-D3(BJ)": {"ligand": "OSiMe3", "distances_Å": {"B–O": 1.359}, "bond_order": 1.2, "relaxed_force_constant_N_per_m": 615, "ligand's_intrinsic_charge_e": -0.17, "ligand's_Bader_charge_e": -0.79, "electronic_energy_to_part_the_unrelaxed_fragments_kJ_per_mol": 626, "their_relaxation_afterwards_kJ_per_mol": {"the rest": -6, "the ligand": -2}}, "ceilings_on_the_rate": {"method": "A rough ceiling, as no path was searched: the equilibrium constant, times the rate at which the two products would rejoin if every collision of hard spheres 5 Å across did so, and at most kT/h. A barrier to rejoining, a change of spin or the need to line up makes the real rate lower, perhaps by powers of ten. It's the forward rate alone, in the high-pressure limit, so a small molecule at a reactor's pressure can be far slower, and a surface far faster. The rates aren't checked against measurements, and an error of 10 kJ/mol changes one 8-fold at 300 °C. The methods share their entropies, whose error can be tenfold too, and isn't in the spread.", "200 °C": {"log10_of_the_rate_per_s": {"ωB97M-V": -49.5, "PBE0-D3(BJ)": -46.6, "r²SCAN-D4": -45.1, "ωB97M(2)": -49.6, "CCSD(T)": -49.7}, "spread_across_methods_in_powers_of_ten": 4.6, "in_ωB97M-V": {"set_by": "the products' parting", "ΔH_kJ_per_mol": 627, "log10_of_the_prefactor_of_exp(−ΔH/RT)_per_s": 19.7}}, "300 °C": {"log10_of_the_rate_per_s": {"ωB97M-V": -37.3, "PBE0-D3(BJ)": -35.0, "r²SCAN-D4": -33.8, "ωB97M(2)": -37.5, "CCSD(T)": -37.5}, "spread_across_methods_in_powers_of_ten": 3.8, "in_ωB97M-V": {"set_by": "the products' parting", "ΔH_kJ_per_mol": 626, "log10_of_the_prefactor_of_exp(−ΔH/RT)_per_s": 19.7}}, "400 °C": {"log10_of_the_rate_per_s": {"ωB97M-V": -28.8, "PBE0-D3(BJ)": -26.8, "r²SCAN-D4": -25.8, "ωB97M(2)": -28.9, "CCSD(T)": -29.0}, "spread_across_methods_in_powers_of_ten": 3.2, "in_ωB97M-V": {"set_by": "the products' parting", "ΔH_kJ_per_mol": 625, "log10_of_the_prefactor_of_exp(−ΔH/RT)_per_s": 19.7}}}, "species": [{"species": "BMe2(OSiMe3)", "name": "dimethyl(trimethylsiloxy)borane", "formula": "C5H15BOSi", "spin": "singlet", "starts_relaxed": {"by the learned potential": 32, "by DFT, until clearly higher": 2}, "in_PBE0-D3(BJ)": {"bonds_to_the_centre": [{"ligand": "Me", "count": 2, "distances_Å": {"B–C": 1.579}, "bond_order": 0.99, "relaxed_force_constant_N_per_m": 350, "ligand's_intrinsic_charge_e": -0.17}, {"ligand": "OSiMe3", "count": 1, "distances_Å": {"B–O": 1.359}, "bond_order": 1.2, "relaxed_force_constant_N_per_m": 615, "ligand's_intrinsic_charge_e": -0.17}], "angles_degrees": {"C–B–C": [121], "C–B–O": [118, 122]}, "centre's_charge_e": {"intrinsic": 0.5, "Bader": 2.14}, "dipole_moment_D": 1.04, "highest_filled_level_eV": -7.65, "orbital_gap_eV": 7.36, "zero_point_energy_kJ_per_mol": 507.0, "entropy_at_298_K_J_per_mol_K": 473, "strongest_harmonic_infrared_bands_[cm⁻¹,km/mol]": [[861, 208], [874, 142], [1276, 117], [1336, 136], [1375, 619]], "atoms_Å": "B 0.000 0.000 0.000; C -0.983 -1.135 -0.489; H -0.900 -2.044 0.110; H -0.874 -1.400 -1.543; H -2.012 -0.777 -0.359; C 0.448 0.077 1.505; H 0.898 1.034 1.770; H 1.196 -0.705 1.689; H -0.375 -0.138 2.192; C 1.230 2.942 -2.682; Si 0.363 1.308 -2.470; C 1.225 -0.018 -3.462; C -1.429 1.456 -2.969; O 0.476 0.944 -0.853; H 2.273 2.872 -2.365; H 1.214 3.263 -3.726; H 0.749 3.718 -2.083; H 0.736 -0.988 -3.353; H 1.228 0.237 -4.524; H 2.263 -0.126 -3.141; H -1.945 2.193 -2.348; H -1.511 1.782 -4.009; H -1.957 0.506 -2.873"}}, {"species": "BMe2", "name": "dimethylboron", "formula": "C2H6B", "spin": "doublet", "⟨S²⟩_in_ωB97M-V": 0.751, "starts_relaxed": {"by the learned potential": 16, "by DFT, until clearly higher": 1}, "in_PBE0-D3(BJ)": {"bonds_to_the_centre": [{"ligand": "Me", "count": 2, "distances_Å": {"B–C": 1.544}, "bond_order": 1.09, "relaxed_force_constant_N_per_m": 382, "ligand's_intrinsic_charge_e": -0.12}], "angles_degrees": {"C–B–C": [129]}, "centre's_charge_e": {"intrinsic": 0.25, "Bader": 1.37}, "centre's_intrinsic_spin_population": 0.91, "dipole_moment_D": 1.06, "highest_filled_level_eV": -4.94, "orbital_gap_eV": 4.09, "zero_point_energy_kJ_per_mol": 193.3, "entropy_at_298_K_J_per_mol_K": 291, "strongest_harmonic_infrared_bands_[cm⁻¹,km/mol]": [[1009, 20], [1174, 29], [1328, 125], [1450, 16], [3056, 39]], "atoms_Å": "B 0.000 0.000 0.000; C -0.591 -1.391 -0.316; H -1.678 -1.278 -0.183; H -0.285 -2.186 0.365; H -0.435 -1.714 -1.353; C 0.295 1.178 -0.953; H -0.325 1.179 -1.859; H 1.333 1.023 -1.287; H 0.269 2.165 -0.491"}}, {"species": "OSiMe3", "name": "trimethylsiloxyl radical", "formula": "C3H9OSi", "smiles": "C[Si](C)(C)[O]", "spin": "doublet", "⟨S²⟩_in_ωB97M-V": 0.754}], "run_times": ["search over shapes, conformers and spins, with the learned potential OrbMol-v2, 3 runs (9 to 23 atoms): 21 to 106 s each on 4 vCPUs (AMD EPYC).", "PBE0-D3(BJ) relaxations and vibrations, in the DFT code (23 atoms): 146 s on 8 vCPUs (AMD EPYC).", "single points in four functionals, with PBE0's charges and bond orders, in the DFT code (23 atoms): 123 s on 8 vCPUs (AMD EPYC).", "PBE0-D3(BJ) relaxations and vibrations, in the DFT code, 2 runs (9 to 14 atoms): 55 to 65 s each on 4 vCPUs (AMD EPYC).", "single points in four functionals, with PBE0's charges and bond orders, in the DFT code, 2 runs (9 to 14 atoms): 56 to 90 s each on 4 vCPUs (AMD EPYC).", "CCSD(T) in a triple-zeta basis, and MP2 in a quadruple-zeta one, in the DFT code (23 atoms): 279 s on 32 vCPUs (AMD EPYC).", "CCSD(T) in a triple-zeta basis, and MP2 in a quadruple-zeta one, in the DFT code (9 atoms): 32 s on 8 vCPUs (AMD EPYC).", "CCSD(T) in a triple-zeta basis, and MP2 in a quadruple-zeta one, in the DFT code (14 atoms): 172 s on 16 vCPUs (AMD EPYC).", "PBE0-D3(BJ) single points of the two unrelaxed fragments, in the DFT code (14 atoms): 14 s on 4 vCPUs (AMD EPYC)."]}